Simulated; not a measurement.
{"formula": "LaNiPuS4", "space_group": "P2_1/m", "property": "magnetic ground state among collinear orders", "method": {"name": "r²SCAN", "program": "dft", "known_error": "On compounds of Ce, Yb and the actinides in our tests, it told rightly whether a magnet has a net moment or is an antiferromagnet in 29 of 41, and gave moments to 30 of 43 that have no magnetic order."}, "notes": ["The moments are spins alone, and a site's is that within a sphere whose radius is about 0.4 of its atom's shortest bond.", "A label such as S1 counts that element's sites, in the structure's order.", "The values with spin–orbit coupling rest on a further run, with no atom moved and the spins started along c. All the others leave it out. A small change in an actinide's spin doesn't show that the coupling matters little.", "The polarisation is averaged over about 0.1 eV.", "Moments that are too large can reverse the polarisation's sign, as they do in iron.", "A partly filled 5f shell has several states in r²SCAN, and a calculation can end in one that is up to 0.1 eV per atom above the lowest, with another gap and another ranking of the magnetic orders.", "The moments on plutonium are the spins alone, without the orbital moment, which opposes the spin and is usually as large or larger. The real moments on plutonium, and their order, may be quite different, or they may vanish. With five 5f electrons plutonium's real moment is about 1 μB at most, and with six it is zero, so a larger spin here doesn't mean a larger real moment.", "In our tests r²SCAN made most magnetic metals' net moments too large, a few by over half. A weak moment can be several times too large, and even a large one may not be real.", "r²SCAN puts the filled 5f levels of plutonium too high and the empty ones too low, which can close a gap, and then makes its magnetic order and spin polarisation unreliable.", "Without a U, r²SCAN can turn an insulating sulfide or selenide with moments into a metal, as r²SCAN did GaV₄S₈ in our tests, though most such metals had no gap in HSE06 either."], "caution": "Some of these results are doubtful; see the notes after them.", "values": {"magnetic_order": "ferrimagnetic", "kind_of_order_is_decided_in_this_method": false, "net_moment_μB_per_formula_unit": 3.83, "magnetisation_T": 0.31, "site_moments_μB": {"Ni": -0.77, "Pu": 4.61, "S1": -0.09, "S2": -0.07, "S3": -0.06}, "spin_polarisation_at_fermi_level_percent": 80, "with_spin_orbit": {"sizes_of_spin_moments_μB": {"Ni": 0.77, "Pu": 4.38}, "net_spin_moment_μB_per_formula_unit": 3.6}, "without_it_on_the_same_k_points": {"sizes_of_spin_moments_μB": {"Ni": 0.8, "Pu": 4.6}, "net_spin_moment_μB_per_formula_unit": 3.75}, "list_of_orders": [{"order": "the ground state's order (spins opposed in all of the Ni–Pu pairs at 3.15 Å, all at 3.50 Å, all at 3.72 Å, none of the Pu–Pu pairs at 5.80 Å, none of the Ni–Ni pairs at 5.83 Å and all of the Ni–Pu pairs at 6.76 Å) with another filling of the orbitals", "energy_meV_per_magnetic_atom": -5.9}, {"order": "spins opposed in all of the Ni–Pu pairs at 3.15 Å, all at 3.50 Å, all at 3.72 Å, none of the Pu–Pu pairs at 5.80 Å, all of the Ni–Ni pairs at 5.83 Å and none of the Ni–Pu pairs at 6.76 Å", "energy_meV_per_magnetic_atom": -0.4}, {"order": "the ground state's order (spins opposed in all of the Ni–Pu pairs at 3.15 Å, all at 3.50 Å, all at 3.72 Å, none of the Pu–Pu pairs at 5.80 Å, none of the Ni–Ni pairs at 5.83 Å and all of the Ni–Pu pairs at 6.76 Å)", "energy_meV_per_magnetic_atom": 0}, {"order": "spins opposed in all of the Ni–Pu pairs at 3.15 Å, half at 3.50 Å, all at 3.72 Å, all of the Pu–Pu pairs at 5.80 Å, half of the Ni–Ni pairs at 5.83 Å and all of the Ni–Pu pairs at 6.76 Å", "energy_meV_per_magnetic_atom": 7.6}]}, "structure": {"cell": {"a": 6.555, "b": 5.849, "c": 8.003, "beta": 107.74}, "sites": [["La", "2e", 0.2363, 0.25, 0.4332], ["Ni", "2e", 0.7446, 0.25, 0.8128], ["Pu", "2e", 0.2489, 0.25, 0.9404], ["S", "2e", 0.9199, 0.25, 0.0958], ["S", "2e", 0.927, 0.25, 0.62], ["S", "4f", 0.4914, 0.5065, 0.7566]], "relaxed_in": "r²SCAN", "starting_structure": "a calculated one from the Alexandria database"}, "ground_state": {"method": "r²SCAN", "program": "dft", "energy_above_hull_meV_per_atom": 74}, "notes_on_the_results": {"notes": ["By their coarse meshes of k-points, the list's energies can be several meV off.", "The magnetic order is undecided, since the lowest states are too close to rank with confidence. One of them has opposed spins and no net moment, and the values are for another. Spins are opposed in all of the Ni–Pu pairs at 3.15 Å and in all at 3.52 Å. The pairs that S bridges at over 140° are Pu–S–Pu at 5.85 Å (140°), all parallel.", "No state is clearly lower than this one, of those found from 24 collinear starts. The list's distances and energies, per Ni or Pu atom, are from rougher runs with fewer k-points, on the structure relaxed from parallel spins. With the two compared states relaxed and with the full k-points, the lowest of them lies 0.2 meV per Ni or Pu atom below this state, which is too little to count. Some spins of a parallel start turned over by themselves, so there is no relaxed parallel state to compare with. The list leaves out further states, from +7.8 up."]}}